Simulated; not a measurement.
{"step": "Ir(CH2CHCH2)3* → Ir(CH2CHCH2)2(CH2CCH2)* + H*", "covered_by": "NH*, 9 in the cell, or 5.6 a nm²", "face": "Ir(111)", "about": "Part of a network of reactions for the thermal atomic layer deposition of Ir on itself. The slab was cut from the crystal at rev-vdW-DF2's lattice (a = 3.859 Å), and is 11.1 Å thick, with its lowest 67% of atoms held. In rev-vdW-DF2's tests of this slab with Cl, CO and an adatom, a finer k-mesh than the energies' moved an energy of adsorption by up to 0.02 eV (1.0%), a wider cell (where the site was the same) by 0.05 eV (2.3%), and more held layers by 0.06 eV (2.9%), where the percentages are of those energies' mean size.", "method": "Plane-wave PAW DFT in our DFT code. rev-vdW-DF2 made the structures and vibrations, from starts that learned potentials proposed, and r²SCAN+rVV10, optB88-vdW and RPBE are single points on those structures. optB88-vdW is close kin to rev-vdW-DF2, so their agreement shows little. RPBE has no dispersion, so it binds large fragments too weakly, to the slab and to each other. A star marks what is adsorbed. Energies are electronic, with no zero-point energy unless they say so. PET-MAD ran with D3 dispersion. The slab is Ir150, with its lowest 100 atoms held, in a cell of 1.61 nm² by 32.5 Å, with a dipole correction. Its k-mesh is 2×2 shifted for structures and 3×3 shifted for energies, which are extrapolated from a Gaussian smearing of 0.2 eV. Each energy had a search for lower electronic states. rev-vdW-DF2's also tested for a magnet, and the other methods have spin only where it found one. In a bond or a structure the slab's atoms are marked (s) and the layer's (l), and z is from the slab's highest atom under the layer alone. Atoms count as bonded within 1.22 times the sum of their covalent radii plus 0.1 Å, and hollows of different stacking aren't told apart. Wavenumbers are with the slab held still, so by the reduced mass the stretch of a bond to one of its atoms is too low, by up to about half where that atom is much the lighter. The layer is held still too, so the stretch of a heavy atom's bond to one of its light atoms can be several times too low. The layer's copies are spectators, and whatever the equation names is added to them. Every structure has that same count, which stay whole on the slab but are arranged anew, and its energy is taken against the layer alone, as its own search arranged it, which needn't be the lowest way. What is added can squeeze the spectators into the rest of a small cell, which can cost more than on a wide face at this coverage. Only a metal atom that is added, bare or in a complex, may bond to spectators, and not if one of its ligands is their like. Any other bond to one counts as another species, and so as another step. Whether such a layer would form, or last at a process's temperature, isn't tested here. Each reactant and product is at its lowest found, in a cell of its own with the whole layer. But Ir(CH2CHCH2)3* was sought by landing the free molecule, so a lower form may lie behind a barrier. A path may pass through such a form, and the values still count from the given one.", "the_layer_alone_in_rev-vdW-DF2": {"copies_by_their_bonds": {"N to 3 Ir": 9}}, "search": "The learned potential PET-MAD began 18 scans and 40 guesses with the bonds half made, tried tops in 64 further arrangements of the spectators, and refined the lowest. DFT tried 3 of its lowest paths, and a lower one may exist. Moves between sites, of the spectators too, are taken to be faster than the step.", "known_errors": ["Against 15 barriers of small molecules on Ru, Rh, Ir and NiAl, derived from measurements (three are those of functionals that match molecular beams, one of them RPBE), the mean absolute error was 0.41 eV (46% of the mean size) in rev-vdW-DF2, 0.50 (55%) in r²SCAN+rVV10, 0.35 (39%) in optB88-vdW and 0.16 (18%) in RPBE. On average rev-vdW-DF2 put the 7 from the gas 0.56 eV (77%) too low, the 5 splittings on the surface 0.29 eV (31%) too low and the 3 recombinations 0.28 eV (22%) too high. In rev-vdW-DF2, 29 differences between them of over 0.2 eV (0.87 on average) were 58% off, and 86% had the right sign. So rev-vdW-DF2 missed our pass mark (0.2 eV and 25%, with differences under 50% off and 85% right in sign). RPBE met it. Trends between faces are barely tested. No measured case had a halogen, a precursor or a large ligand, or was on Mo or a silicide.", "In all 26 whole reactions that were checked against tabulated enthalpies (of metal halides, carbonyls and RuO₄), all four methods put the way from the gaseous precursor to the film too far uphill, by a mean 1.6 to 1.9 eV a molecule (47% to 57% of the mean size). Their spread doesn't show this error, and how it's shared among the steps is unknown.", "That check is of clean faces. Among spectators only two values were checked, water's binding among O on Ru and CO's barrier to burning among O on Rh (with 0.44 of a layer, against the measured 0.5), and the mean absolute error was 0.18 eV (20% of the mean size) in rev-vdW-DF2, 0.33 (37%) in r²SCAN+rVV10, 0.18 (21%) in optB88-vdW and 0.27 (30%) in RPBE. These are too few for a pass.", "A lower arrangement may exist. A fragment that is no step's reactant has seldom had such a start.", "Of 161 random states and tops on covered faces, a search twice as long from another seed found one lower by over 0.1 eV for 29 (18%), by 1.12 eV at most, and only a higher one for 25. It found one for 1 of the 2 that had none.", "In 14 random cases with no spin in the narrower cells, VASP's r²SCAN+rVV10 gave the saddles' heights over their two ends within 0.008 eV of this program's on average (1.0% of their mean size), and 0.04 eV at worst."], "outcome": "The top is a saddle that was converged on DFT's forces, with a negative curvature along its mode. DFT relaxations from its two sides gave the structures before and after it. Those could stop at 0.05 eV/Å, so either may be a shelf and no true minimum.", "top_above_the_reactants_eV": {"covered": {"rev-vdW-DF2": 0.88, "r²SCAN+rVV10": 0.79, "optB88-vdW": 1.0, "RPBE": 1.42, "range": "0.63 eV, 62% of their mean size (0.21 eV without RPBE)"}, "clean": {"rev-vdW-DF2": 0.48, "r²SCAN+rVV10": 0.42, "optB88-vdW": 0.5, "RPBE": 0.49}}, "top_above_the_free_molecule_eV": {"covered": {"rev-vdW-DF2": 0.1, "r²SCAN+rVV10": -0.17, "optB88-vdW": 0.04, "RPBE": 1.77, "range": "1.94 eV, 373% of their mean size (0.27 eV without RPBE)", "signs": "differ"}, "clean": {"rev-vdW-DF2": -1.0, "r²SCAN+rVV10": -1.38, "optB88-vdW": -1.03, "RPBE": 0.55}}, "rise_of_the_top_from_the_clean_face_eV": {"rev-vdW-DF2": 1.1, "r²SCAN+rVV10": 1.22, "optB88-vdW": 1.08, "RPBE": 1.22, "range": "0.14 eV, 12% of their mean size (0.14 eV without RPBE)", "signs": "agree"}, "rates": {"about": "By transition-state theory, at kT/h over the highest in free energy of the top and the two sides, with no tunnelling, diffusion or count of equivalent paths. Where two fragments meet, a constant is per site, and is to be multiplied by both coverages. The adsorbate's atoms vibrate harmonically on a rigid slab, with imaginary modes and those under 50 cm⁻¹ raised to that, which understates the entropy of what is loosely bound. They leave out the layer's own vibrations and the entropy of its arrangements. The products apart have no energy here, so no rise to them is counted.", "°C": [200, 300, 400], "forward": {"rev-vdW-DF2_zero_point_change_to_the_top_eV": -0.18, "rev-vdW-DF2_prefactor_over_the_top_at_300_°C_per_s": "1.6e+12", "log10_rate_constant_per_s": {"rev-vdW-DF2": [4.7, 6.0, 7.0], "r²SCAN+rVV10": [5.6, 6.8, 7.7], "optB88-vdW": [3.4, 5.0, 6.1], "RPBE": [-1.1, 1.2, 2.9], "range": [6.7, 5.6, 4.8], "range_without_RPBE": [2.2, 1.8, 1.6]}}, "from_the_gas": {"about": "Of an ideal gas that is trapped at every collision, and then either leaves or takes this step, on 15 sites a nm². It assumes a free way to where the path begins, which may be a ready hole in the layer, so the real chance may be orders of magnitude lower.", "collisions_per_site_and_s_at_10_Pa": [4500.0, 4100.0, 3800.0], "log10_chance_per_collision_if_the_way_in_is_free": {"rev-vdW-DF2": [-5.5, -5.3, -5.2], "r²SCAN+rVV10": [-2.6, -3.0, -3.2], "optB88-vdW": [-4.8, -4.8, -4.7], "RPBE": [-23.2, -20.0, -17.7], "range": [20.6, 17.0, 14.5], "range_without_RPBE": [2.9, 2.3, 2.0]}}}, "in_rev-vdW-DF2": {"apart": {"Ir(CH2CHCH2)3*": "it lies clear of the slab"}, "along_the_path": {"before": {"eV_against_the_top_on_the_structures_mesh": -0.82, "parting_C13–H14_Å": 1.1, "bonded": "no bond to the slab"}, "top": {"eV_against_the_top_on_the_structures_mesh": 0.0, "parting_C13–H14_Å": 1.56, "bonded": "C to 1 Ir; H to 1 Ir"}, "after": {"eV_against_the_top_on_the_structures_mesh": -0.38, "parting_C13–H14_Å": 2.37, "bonded": "C to 1 Ir; H to 2 Ir"}}, "at_the_top": {"bonds_to_the_slab_Å": {"C13–Ir(s)": [2.13], "H14–Ir(s)": [1.64]}, "own_bonds_Å": {"Ir1–C2": 2.21, "Ir1–C5": 2.13, "C2–C5": 1.43, "Ir1–C7": 2.23, "C5–C7": 1.43, "Ir1–C10": 2.16, "Ir1–C13": 2.25, "C10–C13": 1.45, "Ir1–C15": 2.19, "C13–C15": 1.44, "Ir1–C18": 2.18, "Ir1–C21": 2.15, "C18–C21": 1.44, "Ir1–C23": 2.25, "C21–C23": 1.42}, "bader_charge_e": -0.1, "bader_charges_e": {"Ir1": 0.59, "C2": -0.12, "C5": -0.1, "C7": -0.15, "C10": -0.11, "C13": -0.15, "C15": -0.12, "C18": -0.12, "C21": -0.07, "C23": -0.1}, "work_function_eV": {"the_layer_alone": 3.59, "with_it": 3.64}, "wavenumbers_cm-1": "658i 27 42 61 73 84 112 128 177 184 195 278 288 319 342 344 362 380 406 414 426 442 474 555 575 587 774 779 788 790 812 825 889 894 910 912 917 930 938 945 948 959 981 993 997 1000 1160 1165 1176 1197 1208 1253 1375 1377 1411 1432 1448 1449 1458 1474 1939 2957 2970 2979 3008 3009 3017 3033 3054 3059 3063 3070 3095 3098 3115", "to_the_nearest_spectators_Å": ["H17–H(l) 2.31", "H12–H(l) 2.42", "H11–H(l) 2.43"], "structure_Å": "Ir1 0.00 0.00 4.14; C2 1.89 -0.76 4.98; H3 2.18 -0.17 5.86; H4 2.00 -1.84 5.10; C5 2.07 -0.20 3.68; H6 2.25 -0.85 2.81; C7 1.78 1.18 3.49; H8 1.82 1.60 2.48; H9 1.99 1.88 4.30; C10 -0.46 -1.77 2.99; H11 -1.27 -2.30 3.50; H12 0.35 -2.41 2.63; C13 -0.84 -0.65 2.15; H14 0.41 0.02 1.50; C15 -1.76 0.22 2.85; H16 -2.03 1.18 2.41; H17 -2.58 -0.27 3.39; C18 -1.30 -0.51 5.81; H19 -2.35 -0.42 5.54; H20 -1.06 -1.41 6.38; C21 -0.55 0.69 6.10; H22 0.26 0.68 6.84; C23 -0.74 1.80 5.26; H24 -1.73 2.02 4.85; H25 -0.08 2.67 5.36; Ir(s) -0.32 -0.41 0.10; H(l) -4.28 -1.22 2.15; H(l) 2.48 -3.47 2.17; H(l) -1.65 -4.28 2.13"}}, "notes": ["Ir(CH2CHCH2)3* is bound differently on the clean face (C to 1 Ir (×2)), so the two faces' values are of unlike states.", "In RPBE the reactant lies above the free molecule at this structure, so barriers and rates from that state mean little there."], "doubts": ["The barrier to getting through the layer from the gas has no estimate here, and may be what limits this step."], "run_times": ["a search for a fragment's layers with the learned potential PET-MAD (200 atoms): 5,851 s on 16 vCPUs (AMD EPYC).", "anneals by molecular dynamics, and relaxations with a learned potential, and not DFT (168 atoms): 184 s on one shared H100.", "relaxations with a learned potential, and not DFT (168 atoms): 2 s on one shared H100.", "rev-vdW-DF2 relaxation of a slab in our DFT code, 4 runs (168 atoms): 226 to 295 s each on 16 vCPUs (AMD EPYC).", "a run of our DFT code that needed more memory, 3 runs (168 to 193 atoms): 299 to 398 s each on 16 vCPUs (AMD EPYC).", "rev-vdW-DF2 single point on a slab in our DFT code, with a search for lower electronic states, 3 runs (168 to 193 atoms): 849 to 1,170 s each on 32 vCPUs (AMD EPYC).", "a search for a fragment's poses with the learned potential PET-MAD (175 atoms): 2,022 s on 16 vCPUs (AMD EPYC).", "a search for a step's saddles with the learned potential PET-MAD, 2 runs (175 to 193 atoms): 3,866 to 3,912 s each on 16 vCPUs (AMD EPYC).", "a search for a fragment's poses among spectators with the learned potential PET-MAD (193 atoms): 667 s on 16 vCPUs (AMD EPYC).", "rev-vdW-DF2 search for a saddle and its ends in our DFT code, with the learned potential PET-MAD choosing the steps (193 atoms): 7,085 s on 16 vCPUs (Intel Xeon).", "r²SCAN+rVV10 single point on a slab in our DFT code, with a search for lower electronic states, 2 runs (168 to 193 atoms): 865 to 1,050 s each on 16 vCPUs (AMD EPYC).", "optB88-vdW single point on a slab in our DFT code, with a search for lower electronic states, 2 runs (168 to 193 atoms): 313 to 348 s each on 16 vCPUs (AMD EPYC, Intel Xeon).", "RPBE single point on a slab in our DFT code, with a search for lower electronic states, 2 runs (168 to 193 atoms): 276 to 285 s each on 16 vCPUs (AMD EPYC).", "rev-vdW-DF2 single point on a slab in our DFT code, with a search for lower electronic states (168 atoms): 105 s on 16 vCPUs (AMD EPYC).", "rev-vdW-DF2 force constants of an adsorbate by finite differences in our DFT code, 5 runs (193 atoms): 1,916 to 3,557 s each on 16 vCPUs (AMD EPYC, Intel Xeon)."]}